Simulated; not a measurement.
{"formula": "YPd4CuAl2", "space_group": "R-3m", "property": "Bader charges", "method": {"name": "r²SCAN, with Bader's analysis of the density", "program": "our DFT code", "known_error": "In our tests on over 100 crystals, our DFT code's and VASP's mean charges of an element differed by 0.01 e in the median, and by about 0.3 e at most, in perchlorates, where our DFT code's match a calculation with all the electrons."}, "notes": ["Sites are numbered by element in the order of the structure's list, and are given only where an element's atoms differ by 0.05 e or more.", "A Bader charge is not an oxidation state: in a salt it's usually smaller, and in an alloy it also counts how the atoms share the space.", "Our own script averages the atoms' charges, and gives any maximum of the density on a bond between two like atoms of a non-metal or metalloid to those atoms.", "Electrons between the atoms, as in an electride, count as an atom's unless the density has a maximum there."], "values": {"mean_charges_e": {"Y": 1.79, "Pd": -1.34, "Cu": 0.19, "Al": 1.69}, "charges_of_unlike_sites_e": {"Pd1": -1.11, "Pd2": -1.57}, "mean_basin_volumes_Å3": {"Y": 15.1, "Pd": 22.1, "Cu": 11.0, "Al": 7.9}}, "structure": {"cell": {"a": 4.279, "c": 24.623}, "sites": [["Y", "3a", 0, 0, 0], ["Pd", "6c", 0, 0, 0.1289], ["Pd", "6c", 0, 0, 0.3992], ["Cu", "3b", 0, 0, 0.5], ["Al", "6c", 0, 0, 0.2362]], "relaxed_in": "r²SCAN", "starting_structure": "a calculated one from the Alexandria database"}, "ground_state": {"method": "r²SCAN", "program": "our DFT code", "energy_above_hull_meV_per_atom": 97, "magnetic_order": "none"}, "run_times": {"this_property": ["Our DFT code, r²SCAN single point with Bader charges (8 atoms, 722 k-points): 39 s on 4 vCPUs (Intel Xeon)."]}}